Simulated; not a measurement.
{"formula": "Ag4Zn8Ge", "space_group": "Pmm2", "property": "electric field gradients and quadrupole couplings", "method": {"name": "r²SCAN", "program": "dft", "known_error": "In our tests on 74 crystals, 83 quadrupole couplings of various elements lay typically 10% from the measured ones, and within 25% four times in five, though small ones can be far off."}, "caution": "Some of these results are doubtful; see the notes after them.", "structure": {"cell": {"a": 3.806, "b": 3.954, "c": 14.007}, "sites": [["Ag", "1a", 0, 0, 0], ["Ag", "1b", 0, 0.5, 0.1483], ["Ag", "1c", 0.5, 0, 0.4257], ["Ag", "1d", 0.5, 0.5, 0.5775], ["Zn", "1a", 0, 0, 0.2869], ["Zn", "1a", 0, 0, 0.5661], ["Zn", "1b", 0, 0.5, 0.431], ["Zn", "1b", 0, 0.5, 0.8547], ["Zn", "1c", 0.5, 0, 0.146], ["Zn", "1c", 0.5, 0, 0.8579], ["Zn", "1d", 0.5, 0.5, 0.2883], ["Zn", "1d", 0.5, 0.5, 0.9955], ["Ge", "1a", 0, 0, 0.7406]], "relaxed_in": "r²SCAN", "starting_structure": "a calculated one from the Alexandria database"}, "values": {"sites": null}, "ground_state": {"method": "r²SCAN", "program": "dft", "energy_above_hull_meV_per_atom": 102, "magnetic_order": "none"}, "notes_on_the_results": {"notes": ["The gradients are for atoms at rest. Vzz is the tensor's principal value of largest size, in 10²¹ V/m², and η its asymmetry. C_Q is the size of eQVzz/h, for ⁶⁷Zn, which has spin 5/2 and Q = +122 mb (Stone, IAEA, INDC(NDS)-0833, 2021). A site's number counts its element's sites in the structure's order. None is given as a value, since a gradient at Zn didn't settle.", "At Zn1, Vzz = −0.96 along c and η = 0.42, so ⁶⁷Zn has C_Q = 2.82 MHz and its highest NQR line at 0.819 MHz. A coarser mesh of k-points changes it by 17%.", "At Zn2, Vzz = −2.67 along c (towards a neighbouring Ge) and η = 0.25, so ⁶⁷Zn has C_Q = 7.87 MHz and its highest NQR line at 2.33 MHz.", "The gradient at Zn3 didn't settle, since its Vzz of about +0.42 changes by 0.15 on a coarser mesh of k-points.", "At Zn4, Vzz = +2.44 along a and η = 0.96, so ⁶⁷Zn has C_Q = 7.19 MHz and its highest NQR line at 1.91 MHz. A coarser mesh of k-points changes it by 8%.", "At Zn5, Vzz = +0.99 along c and η = 0.28, so ⁶⁷Zn has C_Q = 2.93 MHz and its highest NQR line at 0.866 MHz.", "At Zn6, Vzz = +2.51 along b and η = 0.13, so ⁶⁷Zn has C_Q = 7.40 MHz and its highest NQR line at 2.21 MHz.", "At Zn7, Vzz = −1.20 along c and η = 0.54, so ⁶⁷Zn has C_Q = 3.55 MHz and its highest NQR line at 1.01 MHz. A coarser mesh of k-points changes it by 10%.", "The gradient at Zn8 didn't settle, since its Vzz of about +0.20 changes by 0.07 on a coarser mesh of k-points.", "Vzz at other sites: Ag1 +0.96, Ag2 +2.06, Ag3 −3.09, Ag4 +3.71, Ge −5.10.", "At another element's site that isn't called unsure, a coarser mesh of k-points may change the gradient by up to a quarter, or by 0.04 × 10²¹ V/m² where it is small."]}, "run_times": {"this_property": ["r²SCAN single point with electric field gradients, 2 runs (13 atoms): 31 s (462 k-points) and 51 s (864 k-points) on 16 vCPUs (Intel Xeon)."]}}